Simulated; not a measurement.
{"formula": "Y7Pd2Se2", "space_group": "Imm2", "property": "magnetic moments under pressure", "method": {"name": "r²SCAN, from cells of slightly less and more volume with the shape and atoms relaxed, at 0 K", "program": "dft", "known_error": "In our tests of r²SCAN on three strongly magnetic metals, the net moment's fall with pressure was within 12% of the measured one in two of them, but three times too small in YFe₂, and in 29 crystals whose d ln m/d ln V was 1 or more, another meta-GGA found no magnetic order in half, and typically differed by a factor of two in the rest."}, "caution": "Some of these results are doubtful; see the notes after them.", "structure": {"cell": {"a": 3.881, "b": 15.317, "c": 9.543}, "sites": [["Y", "2a", 0, 0, 0], ["Y", "4d", 0, 0.1195, 0.4048], ["Y", "4d", 0, 0.3151, 0.6105], ["Y", "4d", 0, 0.3651, 0.2513], ["Pd", "4d", 0, 0.2406, 0.9129], ["Se", "2a", 0, 0, 0.6523], ["Se", "2b", 0, 0.5, 0.7506]], "relaxed_in": "r²SCAN", "starting_structure": "a calculated one, made by putting other elements into a structure from the Materials Project or the Crystallography Open Database and relaxing it with the learned potential PET-OMat"}, "values": {"log_moment_slope_with_log_volume": 0.46, "hydrostatic_bulk_modulus_GPa": 64.2}, "ground_state": {"method": "r²SCAN", "program": "dft", "energy_above_hull_meV_per_atom": 22, "magnetic_order": "ferromagnetic", "kind_of_order_is_decided_in_this_method": false}, "notes_on_the_results": {"notes": ["With 2% less and more volume (steps of 0.02 in ln V), and the shape and atoms relaxed, in the same magnetic order, the pressure changes by +1.34 and −1.23 GPa, which is a bulk modulus of 64.2 GPa. Each 1% of volume changes a by 0.24%, b by 0.30% and c by 0.46%.", "The integral of the spin density's size, which is 0.20 μB per atom, changes by −1.21% when squeezed and by +0.62% when stretched, so d ln m/d ln V is 0.46. The net moment changes by +0.003 and −0.014 μB per formula unit.", "Its elastic constants give a hydrostatic bulk modulus of 61.0 GPa instead, so the modulus and any slopes are rough.", "The remaining notes are on the crystal's structure and ground state.", "The magnetic order is undecided, since the lowest states are too close to rank with confidence. DFT often gives a metal weak moments that the real one lacks, so this one's may not be real."]}, "run_times": {"this_property": ["r²SCAN relaxation in a fixed cell, 6 runs (11 atoms, 320 k-points, spin-polarised): from 1.8 min (1 step) to 3.1 min (4 steps) on 16 vCPUs (AMD EPYC), summing to 15 min."]}}